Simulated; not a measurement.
{"formula": "K5PtO2Te", "space_group": "P4/mmm", "property": "band gap", "method": {"name": "HSE06, without phonons or spin–orbit coupling", "program": "dft", "known_error": "In our one test on a magnet of a 4d or 5d metal HSE06's gap was about 2 eV wider than the measured one, and in 44 magnetic insulators of 3d metals it missed by 0.7 eV on average."}, "notes": ["Whether the gap is direct is judged in the zone of the magnetic cell, which is twice as large as the crystal's primitive cell and folds its bands.", "Spin–orbit coupling, which is left out, may narrow this gap.", "In our tests on 257 tellurides, it took 0.2 eV off the gap in the median, and up to 0.6.", "The remaining notes are on the crystal's structure and ground state.", "The magnetic orders were compared without spin–orbit coupling, which is strong on Pt, and can change which is lowest.", "r²SCAN+rVV10 can choose the wrong magnetic order, or give one to a crystal that really has none."], "caution": "Some of these results are doubtful; see the notes after them.", "values": {"band_gap_eV": 1.67, "gap_type": "indirect", "least_direct_gap_eV": 1.72, "band_gap_with_spin_orbit_eV": null, "sizes_of_the_largest_moments_within_atomic_spheres_μB": {"Pt": 0.42, "O": 0.21}}, "structure": {"cell": {"a": 5.35, "c": 9.059}, "sites": [["K", "1a", 0, 0, 0], ["K", "4i", 0, 0.5, 0.2696], ["Pt", "1b", 0, 0, 0.5], ["O", "2g", 0, 0, 0.2868], ["Te", "1c", 0.5, 0.5, 0]], "relaxed_in": "r²SCAN+rVV10", "starting_structure": "a calculated one from the Alexandria database"}, "ground_state": {"method": "r²SCAN+rVV10", "program": "dft", "energy_above_hull_meV_per_atom": 0, "band_gap_eV": 0.33, "band_gap_with_spin_orbit_eV": 0.34, "magnetic_order": "antiferromagnetic"}, "notes_on_the_results": {"notes": ["HSE06 can hold up moments and open a false gap in a compound of a 4d or 5d metal that is really a metal, as many ruthenates and molybdates are.", "HSE06 with spin–orbit coupling isn't set up here for magnets. The change that the coupling makes in r²SCAN+rVV10 would leave a gap of 1.68 eV, but what it does to this partly filled shell there needn't hold in HSE06.", "The remaining notes are on the crystal's structure and ground state.", "In its magnetic order, a distortion shifts atoms by up to 0.04 Å, which is averaged out in the structure that is given."]}, "run_times": {"this_property": ["HSE06 single point (18 atoms, 16 k-points, spin-polarised): 54 s on 16 vCPUs (Intel Xeon)."]}}